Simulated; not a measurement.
{"formula": "MgNi4O8", "space_group": "R-3m", "property": "band gap", "method": {"name": "HSE06, without phonons or spin–orbit coupling", "program": "dft", "known_error": "In our tests on 44 magnetic insulators of 3d metals, HSE06 missed the measured gap, mostly an edge of absorption, by 0.7 eV on average, and was usually too wide."}, "notes": ["Whether the gap is direct is judged in the zone of the magnetic cell, which is twice as large as the crystal's primitive cell and folds its bands.", "The remaining notes are on the crystal's structure and ground state.", "r²SCAN+U can choose the wrong magnetic order, or give one to a crystal that really has none."], "values": {"band_gap_eV": 2.43, "gap_type": "indirect", "least_direct_gap_eV": 2.52, "sizes_of_the_largest_moments_within_atomic_spheres_μB": {"Ni": 1.73}}, "structure": {"cell": {"a": 5.657, "c": 14.46}, "sites": [["Mg", "3a", 0, 0, 0], ["Ni", "3b", 0, 0, 0.5], ["Ni", "9e", 0.5, 0, 0], ["O", "6c", 0, 0, 0.2679], ["O", "18h", 0.1535, 0.8465, 0.5972]], "relaxed_in": "r²SCAN+U (U = 2.4 eV on Ni)", "starting_structure": "a calculated one from the Materials Project"}, "ground_state": {"method": "r²SCAN+U", "program": "dft", "energy_above_hull_meV_per_atom": 57, "band_gap_eV": 1.26, "magnetic_order": "antiferromagnetic"}, "run_times": {"this_property": ["HSE06 single point (26 atoms, 32 k-points, spin-polarised): 54 s on 16 vCPUs (AMD EPYC)."]}}